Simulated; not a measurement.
{"formula": "MgCdTe2", "space_group": "Pmn2_1", "property": "point defect", "of": {"defect": "Li on Mg's site"}, "method": {"name": "DD-RSH-CAM supercell at one k-point, with the atoms held where r²SCAN+rVV10 left them after a search in PBEsol, and corrected for its size", "program": "VASP 6.6.1, with our DFT code for the band gap and the permittivities, and pydefect 0.10.1 for the correction", "known_error": "Four deep acceptors' levels were 0.4 to 1.2 eV deeper than measured."}, "notes": ["Charges from +1 to −1 were calculated, in a supercell of 48 atoms whose images lie 10.9 Å apart. There, at one mean-value k-point, away from Γ, VASP relaxed nine defect structures with PBEsol, and then, with r²SCAN+rVV10, the best at each charge that the defect held. A relaxation stops, often at its first step in the second functional, once it is predicted to gain under 4 meV more in the first or 8 meV in the second, and that gain is counted. One that runs out of steps may have up to 50 meV left. The size correction (after Kumagai and Oba) uses a static permittivity of 8.4 to 8.8 by axis.", "VASP then ran DD-RSH-CAM on four of the defect's structures and on the perfect cell, with the atoms held. Those are the states that were stable in r²SCAN or might become so, and the hybrid hasn't tested any other charge. The valence-band top is the perfect cell's highest level, moved by r²SCAN's step from its k-point to the true top, and the gap of 2.9 eV is DD-RSH-CAM's by our DFT code. These values leave out spin–orbit coupling, which narrows the ground state's gap by 0.22 eV. DD-RSH-CAM's share of exact exchange falls from 100% at short range to 17% at long range, which is the inverse of the crystal's electronic permittivity, and is half way between at 0.4 Å.", "This Li has no valence electron left to give once the defect's charge is −1, so at +1 the further holes are on the host's atoms. Only the nearest neighbours are listed, so longer bonds may be left out.", "The remaining notes are on the crystal's structure and ground state.", "The gap in r²SCAN+rVV10 is typically 20 to 30% too narrow, by our tests.", "With spin–orbit coupling a gap in r²SCAN+rVV10 is usually too narrow, so it needn't be nearer the real one than the gap without."], "caution": "Some of these results are doubtful; see the notes after them.", "values": {"host_band_gap_eV": 2.91, "stable_charges": [1, -1], "further_charges_may_be_stable": true, "transition_levels": [{"charges": "+1/-1", "above_valence_band_eV": 0.44, "below_conduction_band_eV": 2.47}]}, "structure": {"cell": {"a": 4.587, "b": 7.908, "c": 7.498}, "sites": [["Mg", "2a", 0, 0.0815, 0], ["Cd", "2a", 0, 0.4142, 0.4996], ["Te", "2a", 0, 0.0777, 0.372], ["Te", "2a", 0, 0.4134, 0.8768]], "relaxed_in": "r²SCAN+rVV10", "starting_structure": "a calculated one from the Alexandria database"}, "ground_state": {"method": "r²SCAN+rVV10", "program": "our DFT code", "energy_above_hull_meV_per_atom": 3, "magnetic_order": "none"}, "notes_on_the_results": {"notes": ["As the Fermi level rises through the gap, the defect's charge goes from +1 to −1. (+1/−1) lies 0.44 eV above the valence-band top and 2.47 eV below the conduction-band bottom. It takes more than one electron at once (negative U), and there the charge 0 lies 0.13 eV higher.", "Counting from the valence-band top, the study from r²SCAN+rVV10's energies, in HSE06's gap of 2.4 eV, has (0/−1) at 0.31 eV. That puts (0/−1) 2.04 eV below HSE06's conduction-band bottom. That study's energy at a charge of 0 isn't plain r²SCAN's, whose self-interaction tends to spread a carrier. The trapped hole's energy is taken from its orbital, as calculated in the same structure without that carrier.", "At a charge of −1, it has 4 Te at 2.73 Å, where Mg had 4 Te at 2.79 Å. At a charge of +1, it has 4 Te at 2.62 to 2.80 Å, where Mg had 4 Te at 2.79 Å, and lies 0.6 Å off the site, and 2 Te atoms have moved 0.8 Å off their sites, and two Te have formed a bond of 2.86 Å.", "With self-interaction taken out, the study in r²SCAN traps a hole 0.31 eV from the valence-band top, at a charge of 0. Methods can differ by half an eV or more on such a carrier, even on one structure.", "No starting structure put a second hole into the first one's distortion, so a state with two may lie lower than any here, which would deepen its level or add one.", "Another form of this crystal is 1 meV per atom lower, so this one may be unstable to a distortion that this supercell can't hold."]}, "run_times": {"this_property": ["Our DFT code, r²SCAN DFPT permittivity and Born charges with their ground state (8 atoms, 54 k-points, further k-points of its own for the field's response): 40 s on 16 vCPUs (AMD EPYC).", "Our DFT code, RPA@r²SCAN dielectric matrix at one q-point with its ground state (8 atoms, 2 k-points, 1,135 empty bands, 150 eV screening cutoff): 23 s on 16 vCPUs (AMD EPYC).", "Our DFT code, DD-RSH-CAM single point (8 atoms, 45 k-points): 58 s on 16 vCPUs (AMD EPYC).", "Our DFT code, DD-RSH-CAM's screened stand-in single point with band energies (8 atoms, 45 k-points, bands at 2 k-points): 79 s on 16 vCPUs (AMD EPYC).", "Our DFT code, r²SCAN single point, 2 runs (8 atoms): 7 s (45 k-points) and 14 s (144 k-points) on 4 vCPUs (AMD EPYC).", "Our DFT code, r²SCAN single point with band energies, 2 runs (8 atoms, 45 k-points): 6 s (bands at 4 k-points) and 11 s (bands at 48 k-points) on 4 vCPUs (AMD EPYC).", "Our DFT code, HSE06 single point with band energies (8 atoms, 45 k-points, bands at 2 k-points): 65 s on 16 vCPUs (AMD EPYC).", "Our DFT code, r²SCAN single point with band energies (8 atoms, 72 k-points, bands at 4 k-points): 13 s on 4 vCPUs (AMD EPYC).", "Our DFT code, r²SCAN DFPT Γ-point phonons, permittivity and Born charges with their ground state (8 atoms, 54 k-points, further k-points of its own for the field's response): 58 s on 16 vCPUs (AMD EPYC).", "pydefect, finite-size charge corrections, 14 runs: 2 to 3 s each on 4 vCPUs (AMD EPYC), summing to 30 s.", "Its runs, timed or not, include those on the perfect crystal, and the semilocal search for the defect's structures."]}}